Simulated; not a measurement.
{"formula": "CsCdUTe3", "space_group": "Cmcm", "property": "magnetic ordering temperature, exchange couplings and magnons", "method": {"name": "r²SCAN+rVV10 fit to collinear orders' energies, with a classical Monte Carlo", "program": "The DFT code and UppASD 6.0.2", "known_error": "Our tests had too few crystals with such spins to give its error."}, "notes": ["These values belong to the calculated collinear order, which may well not be the real one, and another order would have others.", "The couplings are from the energies of collinear orders, with the relaxed crystal held. 12 runs were made, in cells of up to 24 atoms. The k-meshes have 20 to 40 points.", "The Curie–Weiss temperature is much rougher than an ordering temperature, and can have the wrong sign where couplings compete.", "With the same couplings, quantum spins S would have mean-field and Curie–Weiss temperatures (S + 1)/S times as large as these classical ones.", "The remaining notes are on the crystal's structure and ground state.", "A partly filled 5f shell has several states in r²SCAN, and a calculation can end in one that is up to 0.1 eV per atom above the lowest, with another gap and another ranking of the magnetic orders.", "The ground state's moments on uranium are the spins alone, without the orbital moments that spin–orbit coupling brings. The real moments on uranium, and their order, may be quite different, or they may vanish.", "With moments on an open 5f shell, the gap in r²SCAN+rVV10 was typically one to two thirds of HSE06's in our tests, both without spin–orbit coupling, which may narrow them.", "With spin–orbit coupling a gap in r²SCAN+rVV10 is usually too narrow, so it needn't be nearer the real one than the gap without.", "r²SCAN+rVV10 can choose the wrong magnetic order, or give one to a crystal that really has none."], "caution": "Some of these results are doubtful; see the notes after them.", "values": {"curie_temperature_K": null}, "structure": {"cell": {"a": 4.597, "b": 16.661, "c": 12.045}, "sites": [["Cs", "4c", 0, 0.2533, 0.25], ["Cd", "4c", 0, 0.5407, 0.25], ["U", "4a", 0, 0, 0], ["Te", "4c", 0, 0.9357, 0.25], ["Te", "8f", 0, 0.3717, 0.5515]], "relaxed_in": "r²SCAN+rVV10", "starting_structure": "a calculated one from the Alexandria database"}, "ground_state": {"method": "r²SCAN+rVV10", "program": "dft", "energy_above_hull_meV_per_atom": 0, "magnetic_order": "ferromagnetic", "kind_of_order_is_decided_in_this_method": false}, "notes_on_the_results": {"notes": ["Because of the f moments of U, none of the figures below is given as a value.", "They are fitted to E = −Σ J e·e over pairs of unit vectors, so a positive J favours parallel spins. There are 4 couplings, out to 8.6 Å, which take in those of longer bonds. Of the couplings, 1 is too small to tell from none, and taken as none. The model lacks a coupling between spins two steps apart along a row of neighbours, at 9.2 Å, which no order in a merely doubled cell can show. The fit misses the energies by 0.04 meV per spin, where those energies span 9.2 meV per spin. The spins are U 3.0 μB, by the orders' net moments. Spin–orbit coupling is left out, and the functional describes the f moments of U badly, so what follows may be far from the truth.", "The chief couplings in meV, each with the first atom's number of such neighbours: U–U +2.55 (2 at 4.60 Å), +2.02 (2 at 6.02 Å), +0.19 (4 at 7.58 Å).", "All of one atom's couplings add up to: U +9.92 meV.", "In the model this order is stable against every small turn, so no spiral, canting or other order lies lower. But the coupling that the model lacks, two steps along a row, can turn such an order into a spiral, and usually lowers the ordering temperature. So a spiral isn't ruled out for the crystal.", "In a classical Monte Carlo (UppASD) it orders at 17 K, against 38 K in mean field. In one direction its order has next to no stiffness, since its layers or chains are hardly coupled or since couplings cancel, and a lone layer or chain of such spins never quite orders. So the Monte Carlo's figure is only an estimate: the temperature at which the order spreads across the finite sample that was simulated, or across one of its layers. Whether and where the real crystal orders would depend on its anisotropy and on quantum fluctuations, which are left out. The Curie–Weiss temperature is +38 K for these classical spins.", "Magnons, by UppASD's linear spin-wave theory without anisotropy: their band is 12 meV wide, and some spins twist almost freely, at least in one direction, so no stiffness is given for the long waves.", "The remaining notes are on the crystal's structure and ground state.", "The magnetic order is undecided, since the lowest states are too close to rank with confidence."]}, "run_times": {"this_property": ["r²SCAN+rVV10 single point, 12 runs (spin-polarised): from 1.7 min (12 atoms, 40 k-points) to 34 min (24 atoms, 24 k-points) on 16 vCPUs, summing to 2.3 h.", "UppASD, classical Heisenberg Monte Carlo temperature scan with the model's ground state and spin waves (2 spins and 8 couplings per cell, supercells of some thousands of spins): 16 s on 16 vCPUs (AMD EPYC).", "Together these used 37 vCPU-hours."]}}